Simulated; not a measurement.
{"formula": "W", "space_group": "Im-3m", "property": "dilute substitutional solute", "of": {"solute": "Sn"}, "method": {"name": "r²SCAN supercell, relaxed in a fixed cell and corrected for its strain", "program": "dft", "known_error": "In pure non-magnetic metals, plain r²SCAN missed 22 measured heats of solution by 0.13 eV on average and up to 0.5, 32 changes of volume by 0.6 Å³ and up to 3.8, with transition metals' the worst, and 18 bindings with a vacancy by 0.07 eV and up to 0.2, and all three heats at saturation were 0.3 to 0.7 eV too high."}, "notes": ["One atom of Sn took the place of one of W in a supercell of 54 atoms that repeats every 9.5 Å, and the atoms were relaxed in the fixed cell.", "No site between the atoms was calculated. Each relaxation kept its starting symmetry, so a lower form with less would have been missed. Zero-point motion and the entropy of vibrations are left out.", "The values leave out spin–orbit coupling."], "values": {"replaces": "W", "heat_of_solution_from_its_element_eV": 1.79, "heat_of_solution_at_saturation_eV": 1.79, "change_of_volume_Å3_per_solute_atom": 3.5, "strongest_binding_with_a_neighbouring_vacancy_eV": 0.87}, "structure": {"cell": {"a": 3.169}, "sites": [["W", "2a", 0, 0, 0]], "relaxed_in": "r²SCAN", "starting_structure": "a measured one from the Crystallography Open Database"}, "ground_state": {"method": "r²SCAN", "program": "dft", "energy_above_hull_meV_per_atom": 0, "magnetic_order": "none"}, "notes_on_the_results": {"notes": ["Its heat of solution is 1.79 eV, counted from grey Sn (space group Fd-3m). None of the compounds of Sn that were calculated would form first, so the heat at saturation is the same. The higher that is, the less dissolves. r²SCAN puts grey tin about 0.1 eV too low beside the metal, which raises a heat that is counted from it.", "Relaxing moves the nearest atoms: 14 W by 0.03 Å outwards on average. By the cell's stress and the host's bulk modulus, each atom of Sn would swell the crystal by 3.5 Å³, or 22% of a mean atom's volume. No moment was put on the solute.", "Its binding energy with a vacancy of W at 2.74 Å is 0.87 eV, so they attract. There the Sn moves 0.31 Å towards the empty site. With other neighbours it is −0.01 eV for W at 3.17 Å. Each is counted from the solute and the vacancy in cells of their own, with every cell corrected for its strain."]}, "run_times": {"this_property": ["Choice of a supercell: 3 s on 16 vCPUs (Intel Xeon).", "r²SCAN single point, 3 runs (1 atom, 24×24×24 k-mesh): 5 s each on 4 vCPUs (AMD EPYC), summing to 15 s.", "r²SCAN single point, 8 runs: from 21 s (54 atoms, 3×3×3 k-mesh, spin-polarised) to 2.5 min (53 atoms, 256 k-points) on 16 vCPUs (AMD EPYC), summing to 8.7 min.", "r²SCAN relaxation in a fixed cell, 8 runs (3×3×3 k-mesh): from 15 s (54 atoms, 4 steps) to 55 s (53 atoms, 6 steps) on 16 vCPUs (AMD EPYC), summing to 3.9 min.", "Together these used 3.4 vCPU-hours.", "Its runs, timed or not, include those on the perfect crystal, but not any shared ones behind its elements' energies and its competing phases."]}}